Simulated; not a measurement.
{"formula": "LaMnInSe3", "space_group": "Cmcm", "property": "refractive index and optical absorption", "method": {"name": "r²SCAN+rVV10 by independent particles, moved to HSE06's gap, without excitons, local fields, phonons or spin–orbit coupling", "program": "dft", "known_error": "We have no test on magnets, and in our tests on 54 other crystals with direct gaps over 1.2 eV, it missed the refractive index measured below the gap by 3% on average."}, "notes": ["Spin–orbit coupling, which is left out, may change the gap and this spectrum.", "The onsets share the error of HSE06's gap. In our tests on eight chalcogenides of divalent manganese, HSE06 missed the measured gap by 0.3 eV on average, and was about 1 eV too narrow in the one oxide.", "The remaining notes are on the crystal's structure and ground state.", "Without a U, the gap in r²SCAN+rVV10 of a compound with moments on an open d shell can be several times too narrow.", "r²SCAN+rVV10 can choose the wrong magnetic order, or give one to a crystal that really has none."], "caution": "Some of these results are doubtful; see the notes after them.", "values": {"refractive_index_at_long_wavelengths": 2.73, "electronic_permittivity": 7.46, "refractive_index_at_589_nm": 3.14, "refractive_index_at_589_nm_by_polarisation": {"along a": 3.23, "along b": 3.08, "along c": 3.1}, "birefringence_at_long_wavelengths": 0.146, "birefringence_at_589_nm": 0.15, "abbe_number": null, "onset_of_direct_absorption_at_1_per_μm_eV": 2.25, "onset_above_band_gap_eV": 0.24, "onset_of_direct_absorption_at_10_per_μm_eV": 2.68, "direct_absorption_at_589_nm_per_μm": 0.11, "efficiency_of_an_ideal_solar_cell_0.5_μm_thick_by_direct_absorption_percent": 16.5}, "structure": {"cell": {"a": 4.315, "b": 13.798, "c": 11.635}, "sites": [["La", "4a", 0, 0, 0], ["Mn", "4c", 0, 0.4606, 0.25], ["In", "4c", 0, 0.7517, 0.25], ["Se", "4c", 0, 0.0638, 0.25], ["Se", "8f", 0, 0.3616, 0.0713]], "relaxed_in": "r²SCAN+rVV10", "starting_structure": "a calculated one from the Open Quantum Materials Database"}, "ground_state": {"method": "r²SCAN+rVV10", "program": "dft", "energy_above_hull_meV_per_atom": 118, "magnetic_order": "antiferromagnetic"}, "notes_on_the_results": {"notes": ["Every transition is moved up by 0.46 eV, which makes the least direct gap 2.05 eV, as in HSE06. The band gap in HSE06 is 2.02 eV, and without phonons nothing is absorbed between the two.", "The transition across r²SCAN+rVV10's least direct gap is forbidden or nearly so: its Kane energy 2|p|²/m is under 0.01 eV. The first transition at that point whose mean Kane energy is 1 eV or more lies 1.47 eV higher.", "The polarisations' onsets lie close together: their spread, from where one reaches 1 per μm to where all do, is 0.08 eV.", "Up to 9 eV, the mean ε₂, smoothed by 0.1 eV, has a peak of 12 at 4.7 eV.", "Light of 589 nm lies above the direct gap, so the index there is the real part of a complex one, which we haven't tested and which can change fast with the wavelength. The mean index rises by 0.3958 from 656 to 486 nm, for an Abbe number of 5.4, which doesn't count, since the crystal absorbs at or near those wavelengths.", "Sunlight (AM1.5G) offers 14.2 mA/cm² above the band gap of 2.02 eV, of which a film 500 nm thick on a mirror, with no reflection at its front, absorbs 10.5. With only the radiative loss of a perfect absorber with that gap, a film's efficiency would be 16.5%.", "In a magnet one shift for all transitions is crude, and those within an ion's own shell, which colour many such crystals, are missing. Its magnetic order, with its orbitals, has less symmetry than the given structure, and so adds to any difference between polarisations. Domains, or warmth, would average that part out. r²SCAN+rVV10 misplaces the f levels of La, so the transitions from or to them are unreliable.", "The order of its spins splits polarisations that the given structure makes alike, so the spread of the onsets is unsure, and the birefringence may owe something to that order."]}, "run_times": {"this_property": ["HSE06 single point with band energies (24 atoms, 12 k-points, bands at 8 k-points, spin-polarised): 71 s on 32 vCPUs (AMD EPYC).", "PBEsol+U single point (24 atoms, 4 k-points, spin-polarised): 20 s on 4 vCPUs (Intel Xeon).", "HSE06 single point (24 atoms, 12 k-points, spin-polarised): 32 s on 32 vCPUs (AMD EPYC).", "r²SCAN+rVV10 single point with independent-particle optics (24 atoms, 60 k-points, 364 bands, k·p interpolation between the k-points, spin-polarised): 4.4 min on 16 vCPUs (AMD EPYC).", "r²SCAN+rVV10 single point with independent-particle optics (24 atoms, 60 k-points, 1 k-point for the optics, 113 empty bands, spin-polarised): 2.0 min on 16 vCPUs (AMD EPYC).", "Together these used 2.6 vCPU-hours."]}}